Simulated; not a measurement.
{"formula": "NaBiP4O12", "space_group": "P2_1/c", "property": "relaxed structure and formation energy", "method": {"name": "r²SCAN", "program": "dft", "known_error": "On oxides and halides in our tests, it missed measured formation enthalpies by 0.07 eV per atom and volumes by 1% on average. Its competing phases and elements may have used any of our builds. Put on one zero, their energies agreed within 0.13 meV per atom in nine of ten, but about one magnetic run in fifty ended in another state."}, "notes": ["A learned potential took the relaxation's first steps, and DFT finished it. No distortion of lower symmetry was looked for, except any that an order of spins or orbitals brings, so the crystal may be unstable against one.", "The values with spin–orbit coupling rest on a further run, with no atom moved. All the others leave it out. In our tests on four compounds of Pb, formation energies lay 0.12 eV per atom below measured enthalpies on average without the coupling, and 0.03 below with it.", "The hull is built from a list of measured and predicted phases of these elements, in the same method. Most of those were relaxed by a learned potential and then loosely by DFT, which in a few left the potential's cell as it was.", "Without spin–orbit coupling, which lowers free atoms of Tl, Pb, Bi and Po, the cohesive energy is too high.", "A label such as P1 counts that element's sites, in the structure's order.", "The formation energy is relative to bcc Na, rhombohedral Bi, black P (measured enthalpies usually start from red P or else from white P, which lies higher) and O₂ molecules.", "Our list of phases has no other structure of this formula, so none was compared.", "With spin–orbit coupling a gap in r²SCAN is usually too narrow, so it needn't be nearer the real one than the gap without."], "caution": "Some of these results are doubtful; see the notes after them.", "structure": {"cell": {"a": 7.198, "b": 13.114, "c": 12.194, "beta": 125.76}, "sites": [["Na", "4e", 0.0656, 0.2209, 0.0637], ["Bi", "4e", 0.4634, 0.2171, 0.976], ["P", "4e", 0.0073, 0.6014, 0.2595], ["P", "4e", 0.1156, 0.6142, 0.7363], ["P", "4e", 0.3418, 0.6299, 0.1961], ["P", "4e", 0.4253, 0.0883, 0.6978], ["O", "4e", 0.0741, 0.5127, 0.7895], ["O", "4e", 0.0905, 0.1452, 0.8989], ["O", "4e", 0.0978, 0.6267, 0.171], ["O", "4e", 0.192, 0.6066, 0.4081], ["O", "4e", 0.2001, 0.1655, 0.2898], ["O", "4e", 0.2122, 0.689, 0.8486], ["O", "4e", 0.302, 0.5797, 0.7122], ["O", "4e", 0.3186, 0.7134, 0.1055], ["O", "4e", 0.336, 0.1601, 0.5825], ["O", "4e", 0.3483, 0.524, 0.1334], ["O", "4e", 0.3577, 0.1057, 0.791], ["O", "4e", 0.4712, 0.1337, 0.1565]], "relaxed_in": "r²SCAN", "before_relaxation": {"source": "a calculated one from the Materials Project", "space_group": "P2_1/c", "cell": {"a": 7.299, "b": 13.306, "c": 12.334, "beta": 125.96}, "sites": [["Na", "4e", 0.0654, 0.2214, 0.0637], ["Bi", "4e", 0.4656, 0.2191, 0.9777], ["P", "4e", 0.0082, 0.6013, 0.2586], ["P", "4e", 0.1133, 0.6141, 0.7356], ["P", "4e", 0.3421, 0.628, 0.1963], ["P", "4e", 0.4302, 0.0899, 0.7002], ["O", "4e", 0.0726, 0.5126, 0.7881], ["O", "4e", 0.0932, 0.1453, 0.8991], ["O", "4e", 0.0974, 0.6243, 0.1694], ["O", "4e", 0.1929, 0.608, 0.4071], ["O", "4e", 0.1987, 0.165, 0.2921], ["O", "4e", 0.2111, 0.6876, 0.8488], ["O", "4e", 0.2977, 0.5809, 0.7102], ["O", "4e", 0.3177, 0.7093, 0.1039], ["O", "4e", 0.3394, 0.1603, 0.5839], ["O", "4e", 0.3524, 0.522, 0.1368], ["O", "4e", 0.3648, 0.1086, 0.7936], ["O", "4e", 0.4729, 0.1342, 0.156]]}}, "values": {"formation_energy_eV_per_atom": -2.244, "energy_above_hull_meV_per_atom": 0, "cohesive_energy_eV_per_atom": 5.08, "band_gap_eV": 5.35, "gap_is_direct": false, "least_direct_gap_eV": 5.39, "density_g_per_cm3": 3.9, "volume_Å3_per_atom": 12.97, "magnetic_order": "none", "formation_energy_with_spin_orbit_eV_per_atom": -2.209, "band_gap_with_spin_orbit_eV": 4.45, "least_direct_gap_with_spin_orbit_eV": 4.5, "dimensions_of_bonding": 3, "is_polar": false, "nearest_neighbours_Å": {"P–O": 1.49, "Na–O": 2.34, "Bi–O": 2.39}, "neighbours": {"Na": "7 O at 2.34 to 3.01 Å [1 more O at 3.10 Å]", "Bi": "8 O at 2.39 to 2.55 Å", "P1, P2, P3 and P4": "4 O at 1.49 to 1.61 Å", "O1, O3, O7 and O10": "2 P at 1.58 to 1.61 Å (131 to 139° apart)", "O2, O4, O5, O8 and O9": "1 P at 1.49 to 1.50 Å, 1 Na at 2.34 to 2.56 Å and 1 Bi at 2.46 to 2.55 Å", "O6 and O12": "1 P at 1.49 Å, 1 Bi at 2.39 to 2.43 Å and 1 Na at 2.69 to 3.01 Å", "O11": "1 P at 1.49 Å and 1 Bi at 2.41 Å (P–O–Bi 138°)"}, "shortest_distances_of_other_pairs_Å": {"Na–P": 2.95, "Na–Bi": 3.59}, "lowest_mixture_of_other_formulas": [{"formula": "BiP3O9", "space_group": "P2_1/c", "share_of_atoms": 0.722, "formation_energy_eV_per_atom": -2.166, "structure_is_from": "the Materials Project"}, {"formula": "NaPO3", "space_group": "P-1", "share_of_atoms": 0.278, "formation_energy_eV_per_atom": -2.407, "structure_is_from": "the Materials Project"}], "energy_above_that_mixture_meV_per_atom": -11}, "notes_on_the_results": {"notes": ["Through its 7 O, Na shares faces with 2 Bi, an edge with 1 P, and corners with 1 Bi and 5 P. Through its 8 O, Bi shares faces with 2 Na, and corners with 1 Na and 8 P. Through its 4 O, P1 shares an edge with 1 Na, and corners with 2 Bi and 2 P (P–O–P 136 to 139°). Through their 4 O, P2 and P3 each share corners with 2 Na, 2 Bi and 2 P (P–O–P 131 to 139°). Through its 4 O, P4 shares corners with 1 Na, 2 Bi and 2 P (P–O–P 131 to 133°).", "The relaxed crystal is itself among the listed phases, one from the Materials Project, and the Materials Project or the COD lists a sample in its space group.", "No moments survive from a start with parallel spins.", "The band gap is indirect, from the zone-boundary point k = (0.5, 0, 0) to Γ. The least direct gap lies at Γ. Here k is in the reciprocal axes of the conventional cell.", "Its band edges weren't searched for again with spin–orbit coupling, so its gap with that may be too wide.", "Without spin–orbit coupling, a wide gap in r²SCAN of an oxide of Bi is typically within about 10% of the measured edge of absorption."]}, "run_times": {"relaxation_and_ground_state": ["The learned potential PET-MAD, first guess at the structure, which DFT may not use (72 atoms): 24 s on 4 vCPUs (AMD EPYC).", "r²SCAN single point, 3 runs (72 atoms): from 11 s (8 k-points) to 28 s (54 k-points) on 16 vCPUs (AMD EPYC), summing to 59 s.", "r²SCAN relaxation (72 atoms, 12 k-points, 7 steps): 31 s on 16 vCPUs (AMD EPYC).", "r²SCAN single point with band energies, 3 runs (72 atoms, 12 k-points): from 18 s (bands at 10 k-points) to 53 s (bands at 56 k-points) on 16 vCPUs (AMD EPYC), summing to 1.7 min.", "r²SCAN+SOC single point with band energies (72 atoms, 8 k-points, bands at 13 k-points): 73 s on 16 vCPUs (AMD EPYC).", "Together these used 72 vCPU-minutes."]}}